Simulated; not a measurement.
{"formula": "TlPaWO6", "space_group": "Imma", "property": "Bader charges", "method": {"name": "r²SCAN, with Bader's analysis of the density", "program": "our DFT code", "known_error": "In our tests on over 100 crystals, our DFT code's and VASP's mean charges of an element differed by 0.01 e in the median, and by about 0.3 e at most, in perchlorates, where our DFT code's match a calculation with all the electrons."}, "notes": ["Sites are numbered by element in the order of the structure's list, and are given only where an element's atoms differ by 0.05 e or more.", "A Bader charge is not an oxidation state: in a salt it's usually smaller, and in an alloy it also counts how the atoms share the space.", "Our own script averages the atoms' charges, and gives any maximum of the density on a bond between two like atoms of a non-metal or metalloid to those atoms.", "The values leave out spin–orbit coupling.", "The remaining notes are on the crystal's structure and ground state.", "Few compounds of Pa have been made, so a missing competing phase is likelier than usual.", "Where empty 5f levels set the gap, that in r²SCAN can be far narrower than a hybrid functional's, and we haven't tested it against measurement.", "With spin–orbit coupling a gap in r²SCAN is usually too narrow, so it needn't be nearer the real one than the gap without."], "values": {"mean_charges_e": {"Tl": 0.85, "Pa": 3.02, "W": 3.21, "O": -1.18}, "charges_of_unlike_sites_e": {"O1": -1.14, "O2": -1.24, "O3": -1.18}, "mean_basin_volumes_Å3": {"Tl": 36.6, "Pa": 15.9, "W": 8.6, "O": 16.0}}, "structure": {"cell": {"a": 7.377, "b": 7.851, "c": 11.015}, "sites": [["Tl", "4e", 0, 0.25, 0.6762], ["Pa", "4a", 0, 0, 0], ["W", "4c", 0.25, 0.25, 0.25], ["O", "4e", 0, 0.25, 0.2954], ["O", "4e", 0, 0.25, 0.9154], ["O", "16j", 0.2007, 0.0765, 0.1332]], "relaxed_in": "r²SCAN", "starting_structure": "a calculated one from the Alexandria database"}, "ground_state": {"method": "r²SCAN", "program": "our DFT code", "energy_above_hull_meV_per_atom": 79, "magnetic_order": "none"}, "run_times": {"this_property": ["Our DFT code, r²SCAN single point with Bader charges (18 atoms, 5×5×5 k-mesh): 50 s on 4 vCPUs (Intel Xeon)."]}}